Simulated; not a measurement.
{"series": "AlN with 4 Ca on cation sites and 4 X on cation sites, in a cell of 48 formula units, as a film at +2% strain", "what_changes": "the element X", "about": "These values are gathered from the members' own records, and the series may have further members that aren't given here. A pair of members is compared in the methods that have both. The methods disagree on it if two put it in opposite orders, each by more than any stated margin, and it's otherwise too close to tell if one is within that margin. Signs are counted likewise. A percentage is null where the mean size is within the margin. Agreement between methods doesn't show that they're right.", "quantities": [{"quantity": "the wurtzite phase's gap, in eV", "methods_and_checks": ["DFT, from structures that the learned potential PET-MAD proposed. Each semilocal functional has its own relaxations, and any other method is a single point on those of r²SCAN+rVV10. A film is a bulk cell, strained from its own composition's stress-free wurtzite phase. The gap counts a defect's level. The nearest checks against measurements follow. The HSE06 gap, against AlScN, AlBN, AlYN and ZnMgO films: 12% off on 13 values (mark 10%); the changes are 39% off; 7 of 8 go the right way. This missed our marks."], "members": [{"member": "Ti", "r²SCAN+rVV10": 1.97, "r²SCAN": 1.97, "PBEsol": 1.72, "LDA": 1.69, "HSE06": 2.95}, {"member": "Zr", "r²SCAN+rVV10": 2.61, "r²SCAN": 2.62, "PBEsol": 2.24, "LDA": 2.21, "HSE06": 3.44}, {"member": "Hf", "r²SCAN+rVV10": 2.91, "r²SCAN": 2.94, "PBEsol": 2.51, "LDA": 2.49, "HSE06": 3.72}, {"member": "Si", "r²SCAN+rVV10": 3.42, "r²SCAN": 3.42, "PBEsol": 2.8, "LDA": 3.02, "HSE06": 4.2}], "agreement": {"margin": 0.03, "all methods": {"on_each_member's_sign": {"agree": 4, "disagree": 0}, "on_each_pair's_order": {"agree": 6, "disagree": 0}}, "r²SCAN against r²SCAN+rVV10": {"on_each_member's_sign": {"agree": 4, "disagree": 0}, "on_each_pair's_order": {"agree": 6, "disagree": 0}, "mean_difference": 0.01, "mean_absolute_difference_as_percent_of_the_mean_size": 0.4, "mean_absolute_difference_in_changes_between_members_as_percent_of_their_mean_size": 2.2}, "PBEsol against r²SCAN+rVV10": {"on_each_member's_sign": {"agree": 4, "disagree": 0}, "on_each_pair's_order": {"agree": 6, "disagree": 0}, "mean_difference": -0.41, "mean_absolute_difference_as_percent_of_the_mean_size": 15.0, "mean_absolute_difference_in_changes_between_members_as_percent_of_their_mean_size": 24.5}, "LDA against r²SCAN+rVV10": {"on_each_member's_sign": {"agree": 4, "disagree": 0}, "on_each_pair's_order": {"agree": 6, "disagree": 0}, "mean_difference": -0.375, "mean_absolute_difference_as_percent_of_the_mean_size": 13.7, "mean_absolute_difference_in_changes_between_members_as_percent_of_their_mean_size": 9.0}, "HSE06 against r²SCAN+rVV10": {"on_each_member's_sign": {"agree": 4, "disagree": 0}, "on_each_pair's_order": {"agree": 6, "disagree": 0}, "mean_difference": 0.85, "mean_absolute_difference_as_percent_of_the_mean_size": 31.2, "mean_absolute_difference_in_changes_between_members_as_percent_of_their_mean_size": 13.3}}}, {"quantity": "the barrier to uniform reversal by the layered hexagonal structure, in meV per formula unit", "methods_and_checks": ["DFT, from structures that the learned potential PET-MAD proposed. Each semilocal functional has its own relaxations, and any other method is a single point on those of r²SCAN+rVV10. A film is a bulk cell, strained from its own composition's stress-free wurtzite phase. A barrier is its top over the starting state, so it leaves out the larger climb from any lower structure on the way. Barriers have no measured values. The nearest checks against measurements follow, for r²SCAN+rVV10. The steepest slope of a uniform reversal's energy against its polarisation, in stress-free cells, against alloy films' coercive fields: 4.0 times as large on 9 values (mark 50%). This missed our marks. In clamped AlScN it's 6 times. Films switch by nuclei and moving walls. That slope's relative changes, against those of coercive fields: the changes are 39% off; 12 of 14 go the right way. This met our marks."], "members": [{"member": "Ti", "r²SCAN+rVV10": 232.7, "r²SCAN": 241.3, "PBEsol": 192.8, "LDA": 189.1, "HSE06": 232.0}, {"member": "Zr", "r²SCAN+rVV10": 237.5, "r²SCAN": 245.0, "PBEsol": 197.8, "LDA": 196.4, "HSE06": 234.4}, {"member": "Hf", "r²SCAN+rVV10": 236.2, "r²SCAN": 243.9, "PBEsol": 197.6, "LDA": 196.1, "HSE06": 237.0}, {"member": "Si", "r²SCAN+rVV10": 320.7, "r²SCAN": 328.4, "PBEsol": 276.7, "LDA": 277.1, "HSE06": 318.7}], "agreement": {"margin": 2.0, "all methods": {"on_each_member's_sign": {"agree": 4, "disagree": 0}, "on_each_pair's_order": {"agree": 5, "disagree": 0, "too_close_to_tell": 1}}, "r²SCAN against r²SCAN+rVV10": {"on_each_member's_sign": {"agree": 4, "disagree": 0}, "on_each_pair's_order": {"agree": 5, "disagree": 0, "too_close_to_tell": 1}, "mean_difference": 7.88, "mean_absolute_difference_as_percent_of_the_mean_size": 3.1, "mean_absolute_difference_in_changes_between_members_as_percent_of_their_mean_size": 1.2}, "PBEsol against r²SCAN+rVV10": {"on_each_member's_sign": {"agree": 4, "disagree": 0}, "on_each_pair's_order": {"agree": 5, "disagree": 0, "too_close_to_tell": 1}, "mean_difference": -40.5, "mean_absolute_difference_as_percent_of_the_mean_size": 15.8, "mean_absolute_difference_in_changes_between_members_as_percent_of_their_mean_size": 6.2}, "LDA against r²SCAN+rVV10": {"on_each_member's_sign": {"agree": 4, "disagree": 0}, "on_each_pair's_order": {"agree": 5, "disagree": 0, "too_close_to_tell": 1}, "mean_difference": -42.1, "mean_absolute_difference_as_percent_of_the_mean_size": 16.4, "mean_absolute_difference_in_changes_between_members_as_percent_of_their_mean_size": 4.9}, "HSE06 against r²SCAN+rVV10": {"on_each_member's_sign": {"agree": 4, "disagree": 0}, "on_each_pair's_order": {"agree": 5, "disagree": 0, "too_close_to_tell": 1}, "mean_difference": -1.25, "mean_absolute_difference_as_percent_of_the_mean_size": 0.6, "mean_absolute_difference_in_changes_between_members_as_percent_of_their_mean_size": 4.9}}}, {"quantity": "the barrier on the lowest free path found, in meV per formula unit", "methods_and_checks": ["DFT, from structures that the learned potential PET-MAD proposed. Each semilocal functional has its own relaxations, and any other method is a single point on those of r²SCAN+rVV10. A film is a bulk cell, strained from its own composition's stress-free wurtzite phase. A barrier is its top over the starting state, so it leaves out the larger climb from any lower structure on the way. On a free path the rows of atoms needn't reverse in step, so its barrier depends on the cell's size. The main method is r²SCAN+rVV10. The other methods have only the saddle that is highest in the main one. Barriers have no measured values. The nearest checks against measurements follow, for r²SCAN+rVV10. The steepest slope of a uniform reversal's energy against its polarisation, in stress-free cells, against alloy films' coercive fields: 4.0 times as large on 9 values (mark 50%). This missed our marks. In clamped AlScN it's 6 times. Films switch by nuclei and moving walls. That slope's relative changes, against those of coercive fields: the changes are 39% off; 12 of 14 go the right way. This met our marks."], "members": [{"member": "Ti", "r²SCAN+rVV10": 65.4, "r²SCAN": 62.9, "PBEsol": 62.4, "LDA": 64.6, "HSE06": 62.7}, {"member": "Zr", "r²SCAN+rVV10": 62.4, "r²SCAN": 60.5, "PBEsol": 58.8, "LDA": 60.9, "HSE06": 60.1}, {"member": "Hf", "r²SCAN+rVV10": 63.4, "r²SCAN": 61.1, "PBEsol": 60.3, "LDA": 62.4, "HSE06": 60.7}, {"member": "Si", "r²SCAN+rVV10": 73.3, "r²SCAN": 71.0, "PBEsol": 69.5, "LDA": 71.9, "HSE06": 70.7}], "agreement": {"margin": 2.0, "all methods": {"on_each_member's_sign": {"agree": 4, "disagree": 0}, "on_each_pair's_order": {"agree": 4, "disagree": 0, "too_close_to_tell": 2}}, "r²SCAN against r²SCAN+rVV10": {"on_each_member's_sign": {"agree": 4, "disagree": 0}, "on_each_pair's_order": {"agree": 4, "disagree": 0, "too_close_to_tell": 2}, "mean_difference": -2.25, "mean_absolute_difference_as_percent_of_the_mean_size": 3.4, "mean_absolute_difference_in_changes_between_members_as_percent_of_their_mean_size": 5.2}, "PBEsol against r²SCAN+rVV10": {"on_each_member's_sign": {"agree": 4, "disagree": 0}, "on_each_pair's_order": {"agree": 4, "disagree": 0, "too_close_to_tell": 2}, "mean_difference": -3.38, "mean_absolute_difference_as_percent_of_the_mean_size": 5.1, "mean_absolute_difference_in_changes_between_members_as_percent_of_their_mean_size": 8.4}, "LDA against r²SCAN+rVV10": {"on_each_member's_sign": {"agree": 4, "disagree": 0}, "on_each_pair's_order": {"agree": 4, "disagree": 0, "too_close_to_tell": 2}, "mean_difference": -1.18, "mean_absolute_difference_as_percent_of_the_mean_size": 1.8, "mean_absolute_difference_in_changes_between_members_as_percent_of_their_mean_size": 7.2}, "HSE06 against r²SCAN+rVV10": {"on_each_member's_sign": {"agree": 4, "disagree": 0}, "on_each_pair's_order": {"agree": 4, "disagree": 0, "too_close_to_tell": 2}, "mean_difference": -2.57, "mean_absolute_difference_as_percent_of_the_mean_size": 3.9, "mean_absolute_difference_in_changes_between_members_as_percent_of_their_mean_size": 3.7}}}, {"quantity": "the polarisation that reverses by the layered hexagonal structure, in μC/cm²", "methods_and_checks": ["DFT, from structures that the learned potential PET-MAD proposed. Each semilocal functional has its own relaxations, and any other method is a single point on those of r²SCAN+rVV10. A film is a bulk cell, strained from its own composition's stress-free wurtzite phase. The nearest checks against measurements follow, for r²SCAN+rVV10. The polarisation, against the remanent one of AlScN, AlBN, AlYN, AlGdN, GaScN and ZnMgO films: 7% off on 15 values (mark 10%); the changes are 37% off; 6 of 6 go the right way. This met our marks."], "members": [{"member": "Ti", "r²SCAN+rVV10": 116.7, "r²SCAN": 116.8, "PBEsol": 114.9, "LDA": 116.1}, {"member": "Zr", "r²SCAN+rVV10": 111.1, "r²SCAN": 111.3, "PBEsol": 109.1, "LDA": 110.0}, {"member": "Hf", "r²SCAN+rVV10": 111.6, "r²SCAN": 111.8, "PBEsol": 109.7, "LDA": 110.7}, {"member": "Si", "r²SCAN+rVV10": 123.5, "r²SCAN": 123.4, "PBEsol": 122.0, "LDA": 123.7}], "agreement": {"margin": 0.3, "all methods": {"on_each_member's_sign": {"agree": 4, "disagree": 0}, "on_each_pair's_order": {"agree": 6, "disagree": 0}}, "r²SCAN against r²SCAN+rVV10": {"on_each_member's_sign": {"agree": 4, "disagree": 0}, "on_each_pair's_order": {"agree": 6, "disagree": 0}, "mean_difference": 0.1, "mean_absolute_difference_as_percent_of_the_mean_size": 0.1, "mean_absolute_difference_in_changes_between_members_as_percent_of_their_mean_size": 2.4}, "PBEsol against r²SCAN+rVV10": {"on_each_member's_sign": {"agree": 4, "disagree": 0}, "on_each_pair's_order": {"agree": 6, "disagree": 0}, "mean_difference": -1.8, "mean_absolute_difference_as_percent_of_the_mean_size": 1.6, "mean_absolute_difference_in_changes_between_members_as_percent_of_their_mean_size": 3.8}, "LDA against r²SCAN+rVV10": {"on_each_member's_sign": {"agree": 4, "disagree": 0}, "on_each_pair's_order": {"agree": 6, "disagree": 0}, "mean_difference": -0.6, "mean_absolute_difference_as_percent_of_the_mean_size": 0.6, "mean_absolute_difference_in_changes_between_members_as_percent_of_their_mean_size": 9.9}}}]}